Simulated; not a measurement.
{"formula": "ZnCr2F12", "space_group": "P-1", "property": "infrared spectrum", "method": {"name": "r²SCAN+U+rVV10 (U = 1 eV on Cr), from the harmonic vibrations at Γ and the Born charges, with those charges from Berry phases, and with the electronic permittivity in HSE06", "program": "dft", "known_error": "In our tests of r²SCAN on 200 measured infrared and Raman lines of 41 crystals, half of the frequencies were within 1.6% and nine in ten within 7%, soft ones worst, but no intensity was compared with a measurement; none of those tests was on a magnet."}, "notes": ["In our tests HSE06's electronic permittivity was 5% below the measured one in MnO, and 7 to 25% below PBEsol+U's in four oxides.", "By symmetry, the optical modes are 21Ag, seen in Raman spectra alone; and 21Au, seen in infrared spectra alone.", "Only a few kinds of bond are examined in naming a mode's motion, so it may also stretch others.", "The lines are at their harmonic, transverse frequencies. Stability away from Γ wasn't calculated. Intensities are areas, averaged over directions and for a mole of the formula as it's written. A relative one has the largest as 100, and is null where symmetry forbids the line. Only the main shares of the kinetic energy are given.", "The remaining notes are on the crystal's structure and ground state.", "In our tests on five chlorides and bromides, the gap in r²SCAN with a U was up to 1.5 eV too narrow. We have tested no fluoride, whose gap may be several eV too narrow.", "r²SCAN+U+rVV10 can choose the wrong magnetic order, or give one to a crystal that really has none."], "caution": "Some of these results are doubtful; see the notes after them.", "structure": {"cell": {"a": 4.799, "b": 5.157, "c": 8.349, "alpha": 105.43, "beta": 90.03, "gamma": 116.75}, "sites": [["Zn", "1a", 0, 0, 0], ["Cr", "2i", 0.2628, 0.4891, 0.7353], ["F", "2i", -0.0009, 0.2662, 0.8629], ["F", "2i", 0.0079, 0.7306, 0.4424], ["F", "2i", 0.0645, 0.7238, 0.7968], ["F", "2i", 0.4311, 0.2562, 0.7114], ["F", "2i", 0.4618, 0.2611, 0.0669], ["F", "2i", 0.5042, 0.7361, 0.6349]], "relaxed_in": "r²SCAN+U+rVV10 (U = 1 eV on Cr)", "starting_structure": "a calculated one from the Materials Project"}, "values": {"infrared_active_lines": 21, "strongest_line_cm-1": 713, "its_intensity_km_per_mol": 1071, "total_intensity_km_per_mol": 5707, "highest_polar_longitudinal_frequency_cm-1": 807, "lines": [{"frequency_cm-1": 82, "symmetry": "Ag", "relative_intensity": null, "raman_active": true, "kinetic_energy": "F 76%, Cr 24%", "motion": "shifts CrF₆ groups"}, {"frequency_cm-1": 89, "symmetry": "Au", "relative_intensity": 0, "raman_active": false, "kinetic_energy": "F 84%", "motion": "turns CrF₆ groups"}, {"frequency_cm-1": 91, "symmetry": "Ag", "relative_intensity": null, "raman_active": true, "kinetic_energy": "F 73%, Cr 27%", "motion": "shifts CrF₆ groups"}, {"frequency_cm-1": 98, "symmetry": "Au", "relative_intensity": 3, "raman_active": false, "kinetic_energy": "F 88%", "motion": "turns CrF₆ groups"}, {"frequency_cm-1": 103, "symmetry": "Ag", "relative_intensity": null, "raman_active": true, "kinetic_energy": "F 76%, Cr 24%", "motion": "shifts CrF₆ groups"}, {"frequency_cm-1": 108, "symmetry": "Au", "relative_intensity": 0, "raman_active": false, "kinetic_energy": "F 85%", "motion": "turns CrF₆ groups"}, {"frequency_cm-1": 122, "symmetry": "Ag", "relative_intensity": null, "raman_active": true, "kinetic_energy": "F 97%", "motion": "turns CrF₆ groups"}, {"frequency_cm-1": 127, "symmetry": "Ag", "relative_intensity": null, "raman_active": true, "kinetic_energy": "F 97%", "motion": "turns CrF₆ groups"}, {"frequency_cm-1": 145, "symmetry": "Au", "relative_intensity": 12, "raman_active": false, "kinetic_energy": "F 60%, Zn 39%"}, {"frequency_cm-1": 163, "symmetry": "Au", "relative_intensity": 5, "raman_active": false, "kinetic_energy": "F 87%", "motion": "bends CrF₆ groups"}, {"frequency_cm-1": 172, "symmetry": "Ag", "relative_intensity": null, "raman_active": true, "kinetic_energy": "F 90%"}, {"frequency_cm-1": 176, "symmetry": "Au", "relative_intensity": 12, "raman_active": false, "kinetic_energy": "F 67%, Zn 33%"}, {"frequency_cm-1": 201, "symmetry": "Ag", "relative_intensity": null, "raman_active": true, "kinetic_energy": "F 96%", "motion": "bends CrF₆ groups"}, {"frequency_cm-1": 204, "symmetry": "Au", "relative_intensity": 4, "raman_active": false, "kinetic_energy": "F 65%, Zn 29%", "motion": "bends CrF₆ groups"}, {"frequency_cm-1": 207, "symmetry": "Ag", "relative_intensity": null, "raman_active": true, "kinetic_energy": "F 98%", "motion": "bends CrF₆ groups"}, {"frequency_cm-1": 232, "symmetry": "Au", "relative_intensity": 8, "raman_active": false, "kinetic_energy": "F 48%, Zn 43%"}, {"frequency_cm-1": 232, "symmetry": "Ag", "relative_intensity": null, "raman_active": true, "kinetic_energy": "F 98%", "motion": "bends CrF₆ groups"}, {"frequency_cm-1": 250, "symmetry": "Au", "relative_intensity": 12, "raman_active": false, "kinetic_energy": "F 83%", "motion": "bends CrF₆ groups"}, {"frequency_cm-1": 298, "symmetry": "Au", "relative_intensity": 16, "raman_active": false, "kinetic_energy": "F 76%, Cr 22%", "motion": "bends CrF₆ groups"}, {"frequency_cm-1": 306, "symmetry": "Ag", "relative_intensity": null, "raman_active": true, "kinetic_energy": "F 74%, Cr 26%", "motion": "bends CrF₆ groups"}, {"frequency_cm-1": 316, "symmetry": "Au", "relative_intensity": 1, "raman_active": false, "kinetic_energy": "F 88%", "motion": "bends CrF₆ groups"}, {"frequency_cm-1": 323, "symmetry": "Ag", "relative_intensity": null, "raman_active": true, "kinetic_energy": "F 85%", "motion": "bends CrF₆ groups"}, {"frequency_cm-1": 330, "symmetry": "Ag", "relative_intensity": null, "raman_active": true, "kinetic_energy": "F 95%", "motion": "bends CrF₆ groups"}, {"frequency_cm-1": 331, "symmetry": "Au", "relative_intensity": 4, "raman_active": false, "kinetic_energy": "F 81%", "motion": "bends CrF₆ groups"}, {"frequency_cm-1": 336, "symmetry": "Ag", "relative_intensity": null, "raman_active": true, "kinetic_energy": "F 83%, Cr 17%", "motion": "bends CrF₆ groups"}, {"frequency_cm-1": 337, "symmetry": "Au", "relative_intensity": 15, "raman_active": false, "kinetic_energy": "F 69%, Cr 24%", "motion": "bends CrF₆ groups"}, {"frequency_cm-1": 352, "symmetry": "Ag", "relative_intensity": null, "raman_active": true, "kinetic_energy": "F 90%", "motion": "bends CrF₆ groups"}, {"frequency_cm-1": 366, "symmetry": "Au", "relative_intensity": 7, "raman_active": false, "kinetic_energy": "F 76%", "motion": "bends CrF₆ groups"}, {"frequency_cm-1": 376, "symmetry": "Ag", "relative_intensity": null, "raman_active": true, "kinetic_energy": "F 84%, Cr 16%", "motion": "bends CrF₆ groups"}, {"frequency_cm-1": 377, "symmetry": "Au", "relative_intensity": 12, "raman_active": false, "kinetic_energy": "F 75%, Cr 16%", "motion": "bends CrF₆ groups"}, {"frequency_cm-1": 406, "symmetry": "Ag", "relative_intensity": null, "raman_active": true, "kinetic_energy": "F 98%", "motion": "stretches Cr–F antisymmetrically"}, {"frequency_cm-1": 458, "symmetry": "Au", "relative_intensity": 33, "raman_active": false, "kinetic_energy": "F 99%", "motion": "stretches Cr–F antisymmetrically"}, {"frequency_cm-1": 459, "symmetry": "Ag", "relative_intensity": null, "raman_active": true, "kinetic_energy": "F 92%", "motion": "stretches Cr–F antisymmetrically"}, {"frequency_cm-1": 499, "symmetry": "Au", "relative_intensity": 54, "raman_active": false, "kinetic_energy": "F 95%", "motion": "stretches Cr–F antisymmetrically"}, {"frequency_cm-1": 588, "symmetry": "Au", "relative_intensity": 96, "raman_active": false, "kinetic_energy": "F 81%, Cr 18%", "motion": "stretches Cr–F"}, {"frequency_cm-1": 644, "symmetry": "Ag", "relative_intensity": null, "raman_active": true, "kinetic_energy": "F 91%", "motion": "stretches Cr–F"}, {"frequency_cm-1": 700, "symmetry": "Ag", "relative_intensity": null, "raman_active": true, "kinetic_energy": "F 68%, Cr 32%", "motion": "stretches Cr–F antisymmetrically"}, {"frequency_cm-1": 707, "symmetry": "Au", "relative_intensity": 93, "raman_active": false, "kinetic_energy": "F 69%, Cr 31%", "motion": "stretches Cr–F antisymmetrically"}, {"frequency_cm-1": 713, "symmetry": "Au", "relative_intensity": 100, "raman_active": false, "kinetic_energy": "F 70%, Cr 30%", "motion": "stretches Cr–F antisymmetrically"}, {"frequency_cm-1": 717, "symmetry": "Ag", "relative_intensity": null, "raman_active": true, "kinetic_energy": "F 73%, Cr 27%", "motion": "stretches Cr–F antisymmetrically"}, {"frequency_cm-1": 728, "symmetry": "Au", "relative_intensity": 47, "raman_active": false, "kinetic_energy": "F 83%, Cr 17%", "motion": "stretches Cr–F"}, {"frequency_cm-1": 774, "symmetry": "Ag", "relative_intensity": null, "raman_active": true, "kinetic_energy": "F 67%, Cr 33%", "motion": "stretches Cr–F antisymmetrically"}]}, "ground_state": {"method": "r²SCAN+U+rVV10", "program": "dft", "energy_above_hull_meV_per_atom": 0, "magnetic_order": "ferromagnetic", "kind_of_order_is_decided_in_this_method": false}, "notes_on_the_results": {"notes": ["The second strongest line, at 588 cm⁻¹, is 96% as strong as the strongest, so a small error could make them change places.", "The Born charges, as means over directions and each element's atoms, are 2.71 for Zn, 4.68 for Cr and −1.01 for F. A line's dipole needn't follow from the mean Born charges, since their principal values run from −2.43 to −0.35 for F.", "The remaining notes are on the crystal's structure and ground state.", "The magnetic order is undecided, since the lowest states are too close to rank with confidence."]}, "run_times": {"this_property": ["r²SCAN+U+rVV10 finite-difference Γ-point phonons with their ground state (15 atoms, 144 k-points, spin-polarised): 14 min on 16 vCPUs (AMD EPYC).", "r²SCAN+U+rVV10 single point with Berry-phase polarisation, 46 runs (15 atoms, 280 k-points, spin-polarised): 19 to 64 s each on 16 vCPUs, summing to 36 min.", "HSE06 single point (15 atoms, 60 k-points, spin-polarised): 15 min on 16 vCPUs (AMD EPYC).", "HSE06 DFPT permittivity and Born charges with their ground state (15 atoms, 60 k-points, further k-points of its own for the field's response, spin-polarised): 7.2 min on 32 vCPUs (AMD EPYC).", "Together these used 21 vCPU-hours."]}}